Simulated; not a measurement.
{"material": "amorphous SiO₂/largely crystalline HfO₂ with an oxide layer of Sr", "family": "dipole layers between amorphous silica and largely crystalline hafnia", "design": {"dopant": "Sr", "codopant": null, "share": 50}, "added_cations_1e14_per_cm2": {"Sr": 7.26}, "method": "Learned potentials made this structure. NEP89 quenched the two films, and PET-MAD relaxed them, and then, with every mass set to 25 u, melted the middle of the stack at 5000 K, held it at 3200 K for 4.5 ps, cooled it to 1400 K in 9 ps and then to 100 K, and relaxed it. r²SCAN at 500 eV (PAW, Γ point, dipole correction) then relaxed it for up to 12 steps, towards 0.12 eV/Å. Atoms tagged 0 stayed where the potentials put them, and those tagged 2 moved as one body. The undoped stacks' and crystalline oxides' values were calculated beforehand in the DFT code, with the same PAW files. A threshold shift is the vacuum step of a blank, which is the same stack with a layer of HfO₂, less this stack's.", "check_against_measurements": "This method missed its check: for six elements, differences between mean shifts were 0.32 V off, where 0.25 was allowed and predicting no change gives 0.44. That supports a large change's direction, and not its size. The other quantities are unchecked. Measured with Sr alone, in other stacks: the most negative of five caps of unknown dose (Kirsch et al., Applied Physics Letters, 2008), whose shifts were 0.25 to 0.6 V in size (Sivasubramani et al., VLSI Symposium 2007).", "limits": "There is no silicon channel, gate metal or fixed charge, and the layer was put at the interface by hand. The potentials have no explicit long-range electrostatics. PET-MAD's energies favour large dipoles more than r²SCAN's do, so it probably exaggerates differences between layers. The slab's free faces can set its gap. The melt's height is fixed by an assumed volume for each oxide, which the added thickness mostly repeats.", "note": "This is one small glass. Its step scatters from glass to glass by 0.6 to 1.2 V, depending on the layer, so only the mean of many is a prediction. A state's shares are as the DFT code divides it among the atoms, and another division would give other shares.", "zero_of_the_shifts": "The blank only adds HfO₂ to HfO₂, which should shift nothing, yet its vacuum step lies 0.26 ± 0.05 V from that of the stack with no layer, for an unknown cause. So the zero of these shifts is unsure by about that much, and those from the blank were mostly more negative than the measured ones.", "threshold_shift_of_all_cells_V": {"mean": -1.185, "standard_error": 0.085, "cells": 127, "mean_from_the_stack_with_no_layer": -0.909}, "r2SCAN": {"vacuum_step_hafnia_less_silica_eV": -0.979, "slab_gap_eV": 3.81, "highest_filled_state_shares": {"O": 0.92, "Si": 0.0, "Hf": 0.0, "Sr": 0.08}, "lowest_empty_state_shares": {"O": 0.45, "Si": 0.01, "Hf": 0.49, "Sr": 0.05}, "threshold_shift_V": -0.514, "largest_force_left_eV_per_angstrom": 0.114, "dopants": {"Sr": {"effective_coordination_number": 4.96, "oxygen_bond_angstrom": 2.521, "share_of_its_oxygens_on_Si": 0.41, "share_of_its_oxygens_on_Hf": 0.67}}, "Si_O_Si_bridges": 43, "oxygens_on_one_Si": 10, "O_O_bonds": 0}, "HSE06_on_that_structure": {"vacuum_step_hafnia_less_silica_eV": -1.108, "slab_gap_eV": 4.767}, "structure_from_the_learned_potentials": {"cell_angstrom": [10.5, 10.5, 29.0], "elements": "O Si Si O O Si Si O O Si O O Si O O O O O Si O O O O O O O O O Si O O Si O O O Si Si O O O Si O O O Si O O Si O O Si Si Si O Si O O O O Si O O Si Si Si O Si Si O O O O Hf Hf O Hf Hf O O O Hf Hf O O O O O O O O O O Hf O O O Hf Hf Hf O O O O O O Hf O Hf O O O O O O O O O Hf Hf Hf O O O Hf O O O Hf O O Hf Hf Hf O O Hf O O Hf O O Hf O Hf O O O O Sr Sr O O Sr O Sr O Sr Sr Sr Sr", "tags": "1000101111101001001100001010101011101111000010000101110001101010001001101211121122121222121222211212211122211212112222212111111212112122221111221111111111111111", "positions_angstrom": [[10.268, 10.052, 10.405], [2.773, 7.508, 6.144], [5.548, 6.995, 6.948], [3.584, 1.217, 7.889], [1.902, 1.572, 10.126], [3.217, 6.475, 8.655], [10.448, 6.603, 10.144], [1.395, 1.655, 12.808], [4.193, 0.335, 10.219], [4.553, 10.042, 11.595], [8.551, 2.423, 9.217], [2.497, 7.604, 7.744], [1.448, 2.477, 11.41], [8.548, 8.969, 5.986], [0.393, 4.509, 6.723], [0.361, 9.084, 12.811], [6.854, 7.806, 7.46], [10.115, 5.268, 9.086], [3.388, 1.494, 9.464], [8.315, 9.573, 12.113], [9.142, 8.653, 8.557], [6.147, 5.694, 6.187], [2.276, 0.732, 5.757], [8.913, 0.657, 7.523], [0.74, 5.848, 11.329], [10.33, 0.14, 5.379], [10.408, 2.934, 11.128], [8.212, 4.478, 7.43], [8.87, 2.822, 10.741], [4.796, 1.503, 5.607], [8.13, 4.134, 11.35], [2.027, 4.667, 6.677], [3.065, 6.278, 10.255], [3.56, 10.454, 12.815], [3.878, 3.019, 9.648], [0.05, 9.358, 8.977], [5.313, 3.688, 9.619], [4.836, 8.513, 11.467], [6.016, 0.292, 12.093], [1.355, 2.0, 17.888], [6.69, 4.342, 6.887], [7.545, 0.778, 5.263], [4.416, 7.71, 5.992], [2.776, 3.269, 6.267], [7.453, 0.222, 11.362], [5.593, 3.934, 8.03], [2.401, 5.958, 5.709], [9.656, 5.201, 7.538], [9.346, 6.672, 6.927], [6.334, 3.439, 13.22], [8.824, 0.057, 5.991], [2.328, 5.473, 11.482], [9.771, 8.992, 11.635], [0.748, 7.864, 9.463], [1.202, 10.078, 6.084], [2.55, 5.073, 8.165], [4.798, 6.534, 8.309], [9.387, 7.482, 11.077], [5.568, 4.83, 10.818], [6.364, 1.635, 6.02], [6.25, 2.622, 10.476], [6.475, 1.238, 7.602], [6.546, 3.771, 11.689], [3.366, 1.736, 6.374], [7.773, 1.135, 8.586], [0.888, 9.844, 7.675], [4.299, 5.671, 16.418], [8.456, 7.984, 7.252], [6.737, 3.186, 5.775], [2.782, 6.011, 12.895], [7.39, 0.086, 9.755], [1.851, 8.677, 5.491], [2.6, 6.034, 18.526], [4.627, 2.359, 23.311], [6.878, 1.685, 16.175], [8.144, 3.614, 19.609], [1.288, 8.804, 19.548], [2.876, 1.211, 23.735], [4.496, 2.114, 17.921], [1.79, 9.75, 17.83], [2.874, 10.276, 22.208], [6.379, 10.275, 22.206], [8.329, 4.472, 17.833], [4.626, 3.612, 21.729], [4.589, 10.007, 17.955], [6.378, 8.902, 23.676], [9.877, 8.901, 23.688], [8.137, 8.864, 21.725], [6.289, 10.119, 20.121], [2.874, 6.463, 23.737], [0.904, 7.188, 18.412], [4.626, 0.887, 21.92], [9.874, 5.021, 22.212], [8.126, 6.14, 21.917], [6.377, 1.21, 23.734], [2.882, 10.141, 20.1], [7.972, 8.887, 19.581], [4.626, 7.61, 23.308], [2.936, 0.954, 18.467], [1.118, 8.864, 21.725], [8.129, 3.614, 21.728], [9.943, 9.699, 19.879], [6.227, 7.754, 19.058], [6.323, 4.668, 20.118], [1.125, 0.891, 21.919], [2.873, 5.023, 22.215], [4.625, 6.137, 21.922], [0.942, 3.28, 19.547], [9.295, 6.489, 16.077], [6.378, 3.652, 23.682], [2.307, 8.498, 14.781], [8.128, 0.89, 21.916], [2.323, 3.833, 11.528], [9.899, 4.812, 20.063], [1.125, 3.612, 21.732], [2.872, 8.903, 23.676], [6.376, 6.462, 23.735], [8.128, 2.357, 23.31], [6.376, 5.024, 22.211], [3.543, 9.141, 16.203], [4.627, 8.862, 21.725], [3.788, 7.156, 17.098], [3.042, 7.59, 19.745], [6.268, 0.937, 17.859], [10.113, 3.857, 14.88], [6.614, 2.297, 19.251], [8.73, 7.337, 18.699], [8.128, 7.61, 23.307], [1.098, 4.658, 18.008], [9.872, 3.649, 23.686], [1.734, 10.296, 13.924], [4.684, 3.549, 19.511], [1.123, 7.61, 23.309], [2.943, 4.847, 20.08], [9.873, 6.458, 23.737], [9.876, 10.272, 22.21], [9.876, 1.206, 23.737], [1.124, 6.138, 21.921], [4.724, 8.78, 19.648], [0.361, 0.551, 15.13], [2.876, 2.365, 19.903], [9.779, 5.905, 17.876], [2.876, 3.652, 23.687], [1.125, 2.357, 23.314], [9.697, 2.281, 19.404], [5.25, 8.991, 15.298], [4.338, 4.864, 17.894], [2.973, 5.159, 15.679], [0.814, 6.401, 14.358], [9.602, 1.938, 13.738], [8.314, 1.578, 11.693], [5.703, 5.83, 15.669], [5.269, 1.105, 14.336], [7.762, 9.98, 17.874], [7.731, 4.221, 15.502], [3.121, 0.517, 15.517], [10.02, 0.5, 17.461], [7.044, 7.704, 16.673], [1.684, 3.088, 15.739], [4.675, 7.266, 13.382]]}, "structure_after_r2SCAN": {"cell_angstrom": [10.5, 10.5, 29.0], "elements": "O Si Si O O Si Si O O Si O O Si O O O O O Si O O O O O O O O O Si O O Si O O O Si Si O O O Si O O O Si O O Si O O Si Si Si O Si O O O O Si O O Si Si Si O Si Si O O O O Hf Hf O Hf Hf O O O Hf Hf O O O O O O O O O O Hf O O O Hf Hf Hf O O O O O O Hf O Hf O O O O O O O O O Hf Hf Hf O O O Hf O O O Hf O O Hf Hf Hf O O Hf O O Hf O O Hf O Hf O O O O Sr Sr O O Sr O Sr O Sr Sr Sr Sr", "tags": "1000101111101001001100001010101011101111000010000101110001101010001001101211121122121222121222211212211122211212112222212111111212112122221111221111111111111111", "positions_angstrom": [[10.298, 10.079, 10.39], [2.773, 7.508, 6.144], [5.548, 6.995, 6.948], [3.584, 1.217, 7.889], [1.947, 1.574, 10.105], [3.217, 6.475, 8.655], [10.439, 6.616, 10.141], [1.274, 1.76, 12.713], [4.32, 0.404, 10.166], [4.615, 10.174, 11.592], [8.501, 2.46, 9.176], [2.497, 7.604, 7.744], [1.435, 2.543, 11.314], [8.548, 8.969, 5.986], [0.393, 4.509, 6.723], [0.434, 9.092, 12.786], [6.854, 7.806, 7.46], [10.115, 5.268, 9.086], [3.434, 1.524, 9.456], [8.39, 9.654, 12.139], [9.142, 8.653, 8.557], [6.147, 5.694, 6.187], [2.276, 0.732, 5.757], [8.913, 0.657, 7.523], [0.74, 5.875, 11.324], [10.33, 0.14, 5.379], [10.451, 3.046, 10.905], [8.212, 4.478, 7.43], [8.895, 2.891, 10.671], [4.796, 1.503, 5.607], [8.187, 4.228, 11.267], [2.027, 4.667, 6.677], [3.062, 6.309, 10.251], [3.577, 10.72, 12.707], [3.891, 3.059, 9.639], [0.05, 9.358, 8.977], [5.321, 3.731, 9.617], [4.845, 8.633, 11.514], [6.088, 0.396, 12.102], [1.612, 2.507, 17.652], [6.69, 4.342, 6.887], [7.545, 0.778, 5.263], [4.416, 7.71, 5.992], [2.776, 3.269, 6.267], [7.526, 0.301, 11.389], [5.593, 3.934, 8.03], [2.401, 5.958, 5.709], [9.656, 5.201, 7.538], [9.346, 6.672, 6.927], [6.4, 3.698, 13.176], [8.824, 0.057, 5.991], [2.328, 5.5, 11.472], [9.82, 9.038, 11.632], [0.744, 7.867, 9.458], [1.202, 10.078, 6.084], [2.55, 5.073, 8.165], [4.798, 6.534, 8.309], [9.403, 7.522, 11.096], [5.609, 4.945, 10.721], [6.364, 1.635, 6.02], [6.259, 2.708, 10.519], [6.475, 1.238, 7.602], [6.598, 3.941, 11.629], [3.366, 1.736, 6.374], [7.773, 1.135, 8.586], [0.888, 9.844, 7.675], [4.651, 6.141, 16.323], [8.456, 7.984, 7.252], [6.737, 3.186, 5.775], [2.771, 6.047, 12.882], [7.437, 0.116, 9.786], [1.851, 8.677, 5.491], [2.838, 6.508, 18.295], [4.882, 2.86, 23.082], [7.128, 2.094, 15.945], [8.413, 4.087, 19.4], [1.546, 9.272, 19.341], [3.131, 1.712, 23.506], [4.75, 2.596, 17.687], [2.04, 10.218, 17.639], [3.129, 10.778, 21.979], [6.634, 10.776, 21.977], [8.602, 4.913, 17.616], [4.882, 4.113, 21.501], [4.824, 10.493, 17.727], [6.634, 9.403, 23.447], [10.132, 9.402, 23.459], [8.393, 9.365, 21.496], [6.532, 10.612, 19.882], [3.13, 6.964, 23.508], [1.146, 7.657, 18.213], [4.882, 1.388, 21.692], [10.129, 5.522, 21.983], [8.381, 6.641, 21.688], [6.633, 1.711, 23.506], [3.136, 10.625, 19.876], [8.215, 9.365, 19.361], [4.881, 8.111, 23.079], [3.18, 1.452, 18.242], [1.374, 9.365, 21.496], [8.384, 4.115, 21.499], [10.193, 10.175, 19.655], [6.479, 8.255, 18.816], [6.596, 5.147, 19.902], [1.381, 1.392, 21.69], [3.128, 5.524, 21.986], [4.88, 6.638, 21.693], [1.227, 3.792, 19.322], [9.482, 6.911, 15.864], [6.633, 4.153, 23.454], [2.48, 8.772, 14.685], [8.384, 1.392, 21.687], [2.354, 3.866, 11.497], [10.156, 5.327, 19.82], [1.38, 4.113, 21.503], [3.127, 9.404, 23.447], [6.631, 6.963, 23.506], [8.384, 2.858, 23.081], [6.631, 5.525, 21.983], [3.711, 9.568, 16.054], [4.883, 9.363, 21.496], [4.1, 7.629, 16.939], [3.29, 8.062, 19.52], [6.511, 1.397, 17.65], [10.291, 4.216, 14.669], [6.878, 2.784, 19.016], [8.969, 7.826, 18.455], [8.383, 8.111, 23.079], [1.341, 5.145, 17.746], [10.127, 4.15, 23.457], [1.765, 10.528, 13.84], [4.978, 4.009, 19.31], [1.378, 8.112, 23.08], [3.134, 5.315, 19.843], [10.128, 6.959, 23.508], [10.132, 10.773, 21.981], [10.131, 1.708, 23.508], [1.379, 6.639, 21.692], [4.967, 9.258, 19.421], [0.336, 0.682, 15.016], [3.138, 2.837, 19.687], [10.014, 6.379, 17.676], [3.131, 4.153, 23.458], [1.381, 2.858, 23.085], [9.983, 2.779, 19.235], [5.396, 9.481, 15.112], [4.695, 5.361, 17.779], [3.351, 5.598, 15.579], [0.743, 6.824, 14.068], [9.562, 2.195, 13.806], [8.4, 1.665, 11.68], [6.016, 6.328, 15.513], [5.341, 1.492, 14.204], [8.014, 10.461, 17.661], [7.939, 4.689, 15.336], [3.162, 0.899, 15.322], [10.261, 0.983, 17.349], [7.336, 8.278, 16.386], [1.922, 3.627, 15.492], [4.576, 7.44, 13.441]]}, "run_times": ["melt and quench of 2 cells with the learned potential PET-MAD, 64 runs (160 atoms): 2,060 to 5,392 s each on 4 vCPUs (AMD EPYC, Intel Xeon).", "r²SCAN relaxation, 127 runs (160 atoms): 83 to 706 s each on 16 vCPUs (AMD EPYC, Intel Xeon).", "HSE06 single point, 4 runs (160 atoms): 406 to 810 s each on 16 vCPUs (AMD EPYC, Intel Xeon)."]}